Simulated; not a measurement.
{"formula": "La2ZnSb4", "space_group": "P-4m2", "property": "electric field gradients and quadrupole couplings", "method": {"name": "r²SCAN+rVV10", "program": "dft", "known_error": "In our tests on 74 crystals, 83 quadrupole couplings of various elements lay typically 10% from the measured ones, and within 25% four times in five, though small ones can be far off."}, "notes": ["The gradients are for atoms at rest. Vzz is the tensor's principal value of largest size. A coupling is the size of eQVzz/h, for the isotope's tabulated quadrupole moment Q (Stone, IAEA, INDC(NDS)-0833, 2021). A site's number counts its element's sites in the structure's order.", "Spin–orbit coupling is left out, which can move the gradients at and beside Sb. In our tests it moved some heavy elements' by next to nothing, and Bi's in Bi₂Se₃ by over half."], "caution": "Some of these results are doubtful; see the notes after them.", "values": {"sites": {"La": {"Vzz_1e21_V_per_m2": -5.02, "asymmetry": 0.81, "isotope": "139La", "quadrupole_coupling_size_MHz": 25.0, "highest_NQR_line_MHz": 4.99}, "Zn": {"Vzz_1e21_V_per_m2": 1.12, "asymmetry": 0.0, "isotope": "67Zn", "quadrupole_coupling_size_MHz": 3.29, "highest_NQR_line_MHz": 0.987}, "Sb1": {"Vzz_1e21_V_per_m2": -43.1, "asymmetry": 0.0, "Vzz_axis": "along c", "isotope": "121Sb", "quadrupole_coupling_size_MHz": 566, "highest_NQR_line_MHz": 170}, "Sb2": {"Vzz_1e21_V_per_m2": -41.3, "asymmetry": 0.0, "Vzz_axis": "along c", "isotope": "121Sb", "quadrupole_coupling_size_MHz": 542, "highest_NQR_line_MHz": 163}, "Sb3": {"Vzz_1e21_V_per_m2": -18.8, "asymmetry": 0.21, "Vzz_axis": "at right angles to c", "isotope": "121Sb", "quadrupole_coupling_size_MHz": 247, "highest_NQR_line_MHz": 73.4}}}, "structure": {"cell": {"a": 4.412, "c": 10.22}, "sites": [["La", "2g", 0, 0.5, 0.2475], ["Zn", "1a", 0, 0, 0], ["Sb", "1c", 0.5, 0.5, 0.5], ["Sb", "1d", 0, 0, 0.5], ["Sb", "2g", 0, 0.5, 0.854]], "relaxed_in": "r²SCAN+rVV10", "starting_structure": "a calculated one from the Materials Project"}, "ground_state": {"method": "r²SCAN+rVV10", "program": "dft", "energy_above_hull_meV_per_atom": 0, "magnetic_order": "none"}, "notes_on_the_results": {"notes": ["By Löwdin's projections, Sb1's p orbital along the axis of Vzz holds 1.39 electrons, and the two across it 1.00 each on average; Sb2's p orbital along the axis of Vzz holds 1.38 electrons, and the two across it 0.99 each on average; Sb3's p orbital along the axis of Vzz holds 1.37 electrons, and the two across it 1.30 each on average. These counts move charge from anions to cations, so they compare only between sites with like neighbours, and to about 0.03 electron. In our tests such counts followed large changes of a gradient, but not always those of about 10%.", "At La and Zn, a coarser mesh of k-points may change the gradient by up to a quarter, or by 0.04 × 10²¹ V/m² where it is small.", "Where the asymmetry is near 1, Vzz's sign and axis say little."]}, "run_times": {"this_property": ["r²SCAN+rVV10 single point with electric field gradients, 2 runs (7 atoms): 15 s (968 k-points) and 18 s (1,960 k-points) on 16 vCPUs (AMD EPYC).", "r²SCAN+rVV10 single point (7 atoms, 432 k-points): 43 s on 4 vCPUs (AMD EPYC).", "Together these used 12 vCPU-minutes."]}}